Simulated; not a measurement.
{"formula": "AlSnS2", "space_group": "R-3m", "property": "optical response and colour of a metal", "method": {"name": "r²SCAN", "program": "dft", "known_error": "In our tests on 21 metals, its reflectance near 633 nm missed the measured one by 4 percentage points in the median, but by 19 to 28 in copper, TiN and AuAl₂, and in an earlier test by 38 in VN."}, "notes": ["The spectrum is that of independent particles, without local fields or spin–orbit coupling. The free electrons' damping isn't calculated, but taken as 0.1 eV. The transitions between bands are smeared by 0.1 eV, and their lifetimes, which would smooth peaks and dips, are left out.", "The lowest plasmon is taken as the first energy at which ε₁ rises through zero with an ε₂ under 2, or under 5 if that zero is sharp. The strongest peak of energy loss can lie far higher. Over 8 eV ε₁ often grazes zero, so the plasmon can be many eV wide, and another zero could have counted. Its energy hasn't been tested against measurement."], "values": {"unscreened_plasma_energy_of_free_electrons_eV": 4.49, "least_unscreened_plasma_energy_over_polarisations_eV": 2.98, "polarisation_of_plasmon_and_onset": "across c", "lowest_plasmon_eV": 17.97, "interband_onset_eV": null, "reflectance_percent": {"450 nm": 33, "550 nm": 44, "633 nm": 44, "650 nm": 43}, "permittivity_at_633_nm": {"ε1": 0.82, "ε2": 8.2}, "interband_ε2": {"0.5 eV": 4.7, "0.75 eV": 4.7, "1 eV": 4.2, "1.25 eV": 3.8, "1.5 eV": 7.3, "2 eV": 7.6, "3 eV": 4.5, "5 eV": 8.9}, "colour_CIELAB": {"L*": 72, "a*": -3, "b*": 12, "C*": 12}, "sunlight_absorbed_by_an_opaque_piece_percent": 54, "daylight_through_a_10_nm_film_percent": 48, "width_of_hyperbolic_range_eV": 0.4, "absorption_of_a_small_sphere_in_water_um2_per_um3": {"400 to 700 nm": 29, "700 to 1350 nm": 10}, "mean_interband_ε2_from_800_to_2500_nm": 4.8}, "structure": {"cell": {"a": 3.472, "c": 24.304}, "sites": [["Al", "3a", 0, 0, 0], ["Sn", "3b", 0, 0, 0.5], ["S", "6c", 0, 0, 0.3871]], "relaxed_in": "r²SCAN", "starting_structure": "a calculated one from the Alexandria database"}, "ground_state": {"method": "r²SCAN", "program": "dft", "energy_above_hull_meV_per_atom": 81, "magnetic_order": "none"}, "notes_on_the_results": {"notes": ["A reflectance is a flat surface's at normal incidence, and the colour is that of its mirror reflection in daylight. They and ε are means over polarisations. The film is free-standing, and the sunlight is AM1.5G. The sphere is far smaller than the wavelength, and a value for a range is a mean over photon energy.", "The crystal is so anisotropic that the film is calculated from the whole tensor of ε, and not from its mean. The film's value is the daylight that passes through flat grains which are much wider than the wavelength, averaged over all their orientations, for unpolarised light that falls face on. A single crystal 10 nm thick would pass 43 to 53%, depending on its orientation. A film whose grains are far smaller than its thickness would pass 48%, by Bruggeman's effective medium. We haven't tested either model of the grains against a measured film, and grains of a size between them can give a value outside both.", "The free electrons' plasma energy is 4.49 eV (5.1 across c and 3.0 along c). The plasmon is given for light polarised across c, where the crystal conducts best. That polarisation's ε₁ first rises through zero at 3.02 eV, but with an ε₂ of 3.0 that is too damped to count as a plasmon. With such a loss a zero counts only if its width is under a fifth of its energy, and this one's width is 1.85 eV. The lowest zero that is sharp, or has little loss, is the plasmon at 17.97 eV.", "Up to 8 eV, the mean ε₂ of the transitions between bands has local peaks of 8.9 at 1.8 eV, 9.2 at 5.3 eV and 8.2 at 6.7 eV. For light polarised across c, the ε₂ of the transitions between bands is already over 1 at 0.3 eV, the lowest energy that is looked at, so no onset is given. A clear window, in which it stays under 1 just above the plasmon, is looked for only where the plasmon lies under 5 eV.", "At 633 nm, by axis, ε is −3.5 + 10i across c and 9.4 + 4.5i along c. Depending on the polarisation, it reflects 51% across c and 29% along c, a contrast of 22 points.", "Between 0.5 and 5 eV, a small sphere of it in water absorbs with its most prominent peak at 2.55 eV, where its cross-section for each volume is 39 μm² per μm³ and ε is −1.8 + 4.2i for the polarisation that absorbs most. The sphere's plasmon needs ε₁ near −3.5 and a small ε₂.", "From 5.80 eV to 6.20 eV the crystal is hyperbolic: ε₁ is negative for one polarisation and positive for another, and in both larger in size than ε₂. The loss matters least at 6.04 eV, where ε is 8.1 + 5.7i across c and −9.4 + 6.7i along c. Its lower end is set by the negative ε₁, and just beyond it ε is −12 + 12i along c. Its upper end is set by the positive ε₁, and just beyond it ε is 7.5 + 7.5i across c. The next widest such range is from 1.03 to 1.23 eV."]}, "run_times": {"this_property": ["r²SCAN single point with independent-particle optics (4 atoms, 784 k-points, 41 bands, k·p interpolation between the k-points): 28 s on 4 vCPUs (AMD EPYC)."]}}